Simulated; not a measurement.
{"formula": "Mg3CrHf2N6", "space_group": "C2/m", "property": "relaxed structure and formation energy", "method": {"name": "r²SCAN", "program": "dft", "known_error": "On magnetic metals in our tests, it missed measured formation enthalpies by 0.08 eV per atom and volumes by 2% on average. Its competing phases and elements may have used any of our builds. Put on one zero, their energies agreed within 0.13 meV per atom in nine of ten, but about one magnetic run in fifty ended in another state."}, "notes": ["A learned potential took the relaxation's first steps, and DFT finished it. No distortion of lower symmetry was looked for, except any that an order of spins or orbitals brings, so the crystal may be unstable against one.", "The values with spin–orbit coupling rest on a further run, with no atom moved and the spins started along c. All the others leave it out.", "The hull is built from a list of measured and predicted phases of these elements, in the same method. Most of those were relaxed by a learned potential and then loosely by DFT, which in a few left the potential's cell as it was.", "In our tests the cohesive energies of 22 transition metals missed by 0.4 eV per atom on average, and a compound carries its elements' errors in proportion.", "The states at the Fermi level are averaged over about 0.1 eV.", "A label such as Mg1 counts that element's sites, in the structure's order.", "Our list of phases has no other structure of this formula, so none was compared.", "r²SCAN can give a metal moments that are too large, or that the real one lacks, and can choose the wrong order."], "caution": "Some of these results are doubtful; see the notes after them.", "structure": {"cell": {"a": 13.533, "b": 3.12, "c": 6.197, "beta": 103.72}, "sites": [["Mg", "2a", 0, 0, 0], ["Mg", "4i", 0.3376, 0, 0.6679], ["Cr", "2c", 0, 0, 0.5], ["Hf", "4i", 0.3369, 0, 0.1768], ["N", "4i", 0.1595, 0, 0.5822], ["N", "4i", 0.1676, 0, 0.0769], ["N", "4i", 0.4987, 0, 0.2715]], "relaxed_in": "r²SCAN", "before_relaxation": {"source": "a calculated one from the Alexandria database", "space_group": "C2/m", "cell": {"a": 13.601, "b": 3.133, "c": 6.226, "beta": 103.73}, "sites": [["Mg", "2a", 0, 0, 0], ["Mg", "4i", 0.3375, 0, 0.6679], ["Cr", "2c", 0, 0, 0.5], ["Hf", "4i", 0.3368, 0, 0.1766], ["N", "4i", 0.1592, 0, 0.5822], ["N", "4i", 0.1677, 0, 0.0762], ["N", "4i", 0.4989, 0, 0.2727]]}}, "values": {"formation_energy_eV_per_atom": -1.348, "energy_above_hull_meV_per_atom": 62, "cohesive_energy_eV_per_atom": 5.52, "band_gap_eV": 0.0, "states_at_fermi_level_per_eV_per_atom": 0.27, "unenhanced_sommerfeld_coefficient_mJ_per_K2_per_mol_of_atoms": 0.63, "density_g_per_cm3": 7.4, "volume_Å3_per_atom": 10.59, "magnetic_order": "ferromagnetic", "kind_of_order_is_decided_in_this_method": false, "net_moment_μB_per_formula_unit": 2.0, "formation_energy_with_spin_orbit_eV_per_atom": -1.348, "band_gap_with_spin_orbit_eV": 0.0, "states_at_fermi_level_with_spin_orbit_per_eV_per_atom": 0.27, "dimensions_of_bonding": 3, "is_polar": false, "nearest_neighbours_Å": {"Cr–N": 2.1, "Hf–N": 2.13, "Mg–N": 2.16}, "neighbours": {"Mg1": "6 N (2 at 2.20 and 4 at 2.30 Å) [MgN₆ octahedron, angles 86 to 94°]", "Mg2": "6 N at 2.16 to 2.34 Å [MgN₆ octahedron, angles 86 to 95°]", "Cr": "6 N at 2.10 Å and 4 Hf at 3.04 Å [CrN₆ octahedron, angles 84 to 96°]", "Hf": "6 N at 2.13 to 2.23 Å, 2 Cr at 3.04 Å, 6 Mg at 3.04 to 3.16 Å and 4 Hf (2 at 3.12 and 2 at 3.21 Å) [HfN₆ octahedron]", "N1": "1 Cr at 2.10 Å, 2 Hf at 2.15 Å and 3 Mg (2 at 2.21 and 1 at 2.34 Å)", "N2": "3 Hf (2 at 2.20 and 1 at 2.23 Å) and 3 Mg (1 at 2.20 and 2 at 2.23 Å)", "N3": "2 Cr at 2.10 Å, 1 Hf at 2.13 Å and 3 Mg (1 at 2.16 and 2 at 2.30 Å)"}, "shortest_distances_of_other_pairs_Å": {"Mg–Mg": 3.06, "Mg–Cr": 3.07, "Cr–Cr": 3.12}, "lowest_mixture_of_other_formulas": [{"formula": "MgHfN2", "space_group": "I4_1/amd", "share_of_atoms": 0.667, "formation_energy_eV_per_atom": -1.68, "structure_is_by_analogy": true}, {"formula": "Mg3CrN4", "space_group": "Pmn2_1", "share_of_atoms": 0.222, "formation_energy_eV_per_atom": -0.878, "structure_is_from": "Alexandria"}, {"formula": "CrN", "space_group": "Fm-3m", "share_of_atoms": 0.111, "formation_energy_eV_per_atom": -0.862, "structure_is_from": "the Materials Project"}], "energy_above_that_mixture_meV_per_atom": 62}, "notes_on_the_results": {"notes": ["Through its 6 N, Mg1 shares edges with 6 Mg, 2 Cr and 4 Hf, and corners with 4 Cr and 2 Hf. Through its 6 N, Mg2 shares edges with 6 Mg, 2 Cr and 4 Hf, and corners with 1 Cr and 5 Hf. Through its 6 N, Cr shares edges with 6 Mg, 2 Cr and 4 Hf, and corners with 6 Mg. Through its 6 N, Hf shares edges with 6 Mg, 2 Cr and 4 Hf, and corners with 6 Mg.", "The formation energy is relative to hcp Mg, antiferromagnetic bcc Cr, hcp Hf and N₂ molecules.", "The magnetic order is undecided, since the lowest states are too close to rank with confidence.", "Its Fermi level lies about 0.4 eV below a gap of about 0.9 eV, with 1 hole between them for every 12 atoms.", "Without a U, r²SCAN may turn an insulating nitride with moments into a metal: in our tests HSE06 opened a gap of over 0.3 eV in 12 of 40 such metals."]}, "run_times": {"relaxation_and_ground_state": ["The learned potential PET-OMat, first guess at the structure, which DFT may not use (12 atoms): 10 s on 4 vCPUs (Intel Xeon).", "r²SCAN single point (12 atoms, 80 k-points, spin-polarised): 19 s on 4 vCPUs (Intel Xeon).", "r²SCAN single point, 24 runs: from 6 s (12 atoms, 405 k-points, light settings) to 5.3 min (48 atoms, 240 k-points, spin-polarised) on 16 vCPUs, summing to 22 min.", "r²SCAN relaxation, 4 runs (spin-polarised): from 31 s (12 atoms, 288 k-points, 7 steps) to 2.5 min (48 atoms, 90 k-points, 11 steps) on 16 vCPUs, summing to 6.0 min.", "r²SCAN single point with band energies, 4 runs (12 atoms, 960 k-points, spin-polarised): from 23 s (bands at 28 k-points) to 38 s (bands at 11 k-points) on 16 vCPUs, summing to 2.0 min.", "r²SCAN single point with density of states (12 atoms, 200 k-points, 1,600-point k-mesh for the density of states, spin-polarised): 14 s on 16 vCPUs (AMD EPYC).", "r²SCAN+SOC single point with density of states (12 atoms, 200 k-points, 1,600-point k-mesh for the density of states): 54 s on 16 vCPUs (AMD EPYC).", "Together these used 8.2 vCPU-hours."]}}